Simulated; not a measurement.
{"formula": "ScAlIrO6", "space_group": "P-31c", "property": "altermagnetism and spin splitting", "method": {"name": "r²SCAN", "program": "dft", "known_error": "Its classing of a given order agreed with a second analysis for all 137 antiferromagnets in our tests, so it is as sure as the calculated order and structure."}, "notes": ["These values belong to the calculated collinear order, which may well not be the real one, and another order would have others.", "The values leave out spin–orbit coupling.", "The remaining notes are on the crystal's structure and ground state.", "With spin–orbit coupling a gap in r²SCAN is usually too narrow, so it needn't be nearer the real one than the gap without.", "The magnetic orders were compared without spin–orbit coupling, which is strong on Ir, and can change which is lowest.", "r²SCAN can choose the wrong magnetic order, or give one to a crystal that really has none."], "caution": "The crystal's structure or ground state is in some doubt; see the notes after the results.", "values": {"is_altermagnet": false, "largest_spin_moment_within_a_sphere_μB": 1.05}, "structure": {"cell": {"a": 4.949, "c": 9.062}, "sites": [["Sc", "2b", 0, 0, 0], ["Al", "2c", "1/3", "2/3", 0.25], ["Ir", "2d", "2/3", "1/3", 0.25], ["O", "12i", 0.005, 0.3534, 0.1365]], "relaxed_in": "r²SCAN", "starting_structure": "a calculated one from the Alexandria database"}, "ground_state": {"method": "r²SCAN", "program": "dft", "energy_above_hull_meV_per_atom": 56, "magnetic_order": "antiferromagnetic", "kind_of_order_is_decided_in_this_method": false}, "notes_on_the_results": {"notes": ["In the calculated order, spins are opposed in 2/3 of the Ir–Ir pairs at 4.95 Å and in 2/3 at 5.36 Å. The real crystal's pattern can be another.", "It isn't an altermagnet, since a translation takes one spin's atoms to the other's, which makes the two spins' bands the same at every k-point. None of the orders that were searched is one.", "The remaining notes are on the crystal's structure and ground state.", "The magnetic order is undecided, since the states that were compared may fill their orbitals differently.", "The ground state's band edges weren't searched for again with spin–orbit coupling, so its gap with that may be too wide.", "Without a U, the gap in r²SCAN of a compound with moments on an open d shell can be several times too narrow."]}}